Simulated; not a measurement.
{"formula": "TbRhZn", "space_group": "Pnma", "property": "relaxed structure and formation energy", "method": {"name": "r²SCAN", "program": "our DFT code", "known_error": "On compounds of trivalent lanthanides with 4f in the core in our tests, it missed measured volumes by 1.5% and five formation enthalpies by 0.1 eV per atom on average. Its competing phases and elements may have used one too. Put on one zero, their energies agreed within 0.13 meV per atom in nine of ten, but about one magnetic run in fifty ended in another state."}, "notes": ["A learned potential took the relaxation's first steps, and DFT finished it. No distortion of lower symmetry was looked for, except any that an order of spins or orbitals brings, so the crystal may be unstable against one.", "The hull is built from a list of measured and predicted phases of these elements, in the same method. Most of those were relaxed by a learned potential and then loosely by DFT, which in a few left the potential's cell as it was.", "The states at the Fermi level are averaged over about 0.1 eV.", "The relaxed crystal is itself among the listed phases, one from the Materials Project.", "Tb is calculated as trivalent, with its 4f electrons held in the core, so their moment and levels are left out. Its PAW file is pslibrary's, regenerated with an added f projector that was set by agreement with VASP.", "Holding 4f in the core leaves false steps in formation energy from one lanthanide to the next. The energy above the hull mostly cancels these steps. A frozen 4f shell overstates the lanthanides' contraction. In our r²SCAN tests against measured cells, insulators' volumes were typically 2% too large with Pr or Nd and 1 to 2% too small with Dy to Tm, against 0.5% too large with Y, La or Lu."], "values": {"formation_energy_eV_per_atom": -0.781, "energy_above_hull_meV_per_atom": 0, "band_gap_eV": 0.0, "states_at_fermi_level_per_eV_per_atom": 0.44, "unenhanced_sommerfeld_coefficient_mJ_per_K2_per_mol_of_atoms": 1.04, "density_g_per_cm3": 9.72, "volume_Å3_per_atom": 18.63, "magnetic_order_without_4f_moments": "none", "dimensions_of_bonding": 3, "is_polar": false, "nearest_neighbours_Å": {"Rh–Zn": 2.61, "Tb–Rh": 2.9}, "neighbours": {"Tb": "5 Rh (3 at 2.90 and 2 at 2.91 Å), 6 Zn at 3.09 to 3.44 Å and 4 Tb (2 at 3.62 and 2 at 3.63 Å)", "Rh": "4 Zn (2 at 2.61 and 2 at 2.67 Å) and 5 Tb (3 at 2.90 and 2 at 2.91 Å)", "Zn": "4 Rh (2 at 2.61 and 2 at 2.67 Å), 2 Zn at 2.93 Å and 6 Tb at 3.09 to 3.44 Å [distorted cuboctahedron]"}, "lowest_mixture_of_other_formulas": [{"formula": "Tb2Rh2Zn", "space_group": "Immm", "share_of_atoms": 0.714, "formation_energy_eV_per_atom": -0.843, "structure_is_from": "Alexandria"}, {"formula": "TbRhZn4", "space_group": "F-43m", "share_of_atoms": 0.286, "formation_energy_eV_per_atom": -0.526, "structure_is_from": "OQMD"}], "energy_above_that_mixture_meV_per_atom": -28}, "structure": {"cell": {"a": 6.931, "b": 4.003, "c": 8.06}, "sites": [["Tb", "4c", 0.0392, 0.25, 0.1851], ["Rh", "4c", 0.2561, 0.25, 0.8779], ["Zn", "4c", 0.1356, 0.25, 0.5636]], "relaxed_in": "r²SCAN", "before_relaxation": {"source": "a calculated one from the Materials Project", "space_group": "Pnma", "cell": {"a": 6.918, "b": 4.011, "c": 8.084}, "sites": [["Tb", "4c", 0.0386, 0.25, 0.1844], ["Rh", "4c", 0.2563, 0.25, 0.8764], ["Zn", "4c", 0.1361, 0.25, 0.5627]]}}, "notes_on_the_results": {"notes": ["The formation energy is relative to hcp Tb (taken without spin, though weak 5d moments would lower it by about 20 meV per atom), fcc Rh and hcp Zn.", "Another structure of this formula, in space group Pnma too, lies 4 meV per atom above the crystal, which counts as a tie, and has nearly the same volume.", "No lower state came from starting with parallel or opposed spins."]}, "run_times": {"relaxation_and_ground_state": ["The learned potential PET-OMat, first guess at the structure, which DFT may not use (12 atoms): 8 s on 4 vCPUs (AMD EPYC).", "Our DFT code, r²SCAN single point, 9 runs (12 atoms): from 12 s (144 k-points, light settings) to 39 s (144 k-points, spin-polarised, light settings) on 4 vCPUs (AMD EPYC), summing to 3.6 min.", "Our DFT code, r²SCAN single point, 3 runs (spin-polarised, light settings): from 11 s (12 atoms, 144 k-points) to 30 s (24 atoms, 96 k-points) on 16 vCPUs (AMD EPYC), summing to 63 s.", "Our DFT code, r²SCAN relaxation, 2 runs (12 atoms, 5 steps): 13 s (168 k-points) and 19 s (360 k-points) on 16 vCPUs (AMD EPYC).", "Our DFT code, r²SCAN single point with band energies (12 atoms, 192 k-points, bands at 184 k-points): 8 s on 16 vCPUs (AMD EPYC).", "Together these used 43 vCPU-minutes."]}}